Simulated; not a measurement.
{"formula": "Nb2Rh3Ir3", "space_group": "Pmmm", "property": "Mössbauer parameters", "of": {"nucleus": "193Ir"}, "method": {"name": "r²SCAN", "program": "dft", "known_error": "These runs use's own PAW data, which differ from the ground state's."}, "notes": ["Spin–orbit coupling is left out, which can move the gradients at and beside Ir. In our tests it moved some heavy elements' by next to nothing, and Bi's in Bi₂Se₃ by over half.", "Where the asymmetry is near 1, the signs and Vzz's axis say little."], "caution": "Some of these results are doubtful; see the notes after them.", "structure": {"cell": {"a": 3.882, "b": 3.898, "c": 7.739}, "sites": [["Nb", "2q", 0, 0, 0.2493], ["Rh", "1e", 0, 0.5, 0], ["Rh", "2t", 0.5, 0.5, 0.2499], ["Ir", "1b", 0.5, 0, 0], ["Ir", "1d", 0.5, 0, 0.5], ["Ir", "1g", 0, 0.5, 0.5]], "relaxed_in": "r²SCAN", "starting_structure": "a calculated one from the Open Quantum Materials Database"}, "values": {"sites": {"Ir1": {"isomer_shift_mm_per_s": 0.98, "quadrupole_splitting_mm_per_s": -0.91, "Vzz_1e21_V_per_m2": -5.92, "asymmetry": 0.07, "Vzz_axis": "along b"}, "Ir2": {"isomer_shift_mm_per_s": 0.81, "quadrupole_splitting_mm_per_s": 0.82, "Vzz_1e21_V_per_m2": 4.64, "asymmetry": 0.96, "Vzz_axis": "along c"}, "Ir3": {"isomer_shift_mm_per_s": 0.78, "quadrupole_splitting_mm_per_s": 0.61, "Vzz_1e21_V_per_m2": 3.47, "asymmetry": 0.95, "Vzz_axis": "along c"}}, "mean_isomer_shift_mm_per_s": 0.86}, "ground_state": {"method": "r²SCAN", "program": "dft", "energy_above_hull_meV_per_atom": 3, "magnetic_order": "none"}, "notes_on_the_results": {"notes": ["The parameters are for atoms at rest. Velocities are for the γ ray of 73 keV. The splitting has the sign of eQVzz, for the ground level's tabulated quadrupole moment Q of +751 mb (Stone, IAEA, INDC(NDS)-0833, 2021). A site's number counts its element's sites in the structure's order.", "At Ir3, a coarser mesh of k-points changes the quadrupole splitting by 0.04 mm/s.", "By Löwdin's projections in the DFT code, Ir1's d orbitals hold 7.90 electrons, and dxy + dx²−y² − (dxz + dyz)/2 − dz² is +0.01, with z along the axis of Vzz; Ir2's d orbitals hold 7.89 electrons, and dxy + dx²−y² − (dxz + dyz)/2 − dz² is −0.03, with z along the axis of Vzz; Ir3's d orbitals hold 7.88 electrons, and dxy + dx²−y² − (dxz + dyz)/2 − dz² is −0.03, with z along the axis of Vzz. These counts move charge from anions to cations, so they compare only between sites with like neighbours, and to about 0.03 electron. A positive imbalance makes Vzz more positive, but uneven p orbitals, which aren't counted, often outweigh it.", "The isomer shift is against Ir metal, from the density at the nucleus by a straight line that is fitted to the measured shifts of 7 sites. So few sites make the known error itself unsure, and five of them are complex ions, which we calculated in salts of our own choice."]}, "run_times": {"this_property": ["r²SCAN single point with electric field gradients (8 atoms, 3,328 k-points): 2.4 min on 4 vCPUs (Intel Xeon).", "r²SCAN single point with electric field gradients on a coarser k-mesh as a check (8 atoms, 1,568 k-points): 63 s on 4 vCPUs (Intel Xeon).", "r²SCAN single point (8 atoms, 800 k-points): 22 s on 4 vCPUs (AMD EPYC).", "Together these used 15 vCPU-minutes."]}}